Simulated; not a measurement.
{"formula": "C24H16Cl2CuN2O4", "space_group": "P-1", "property": "band gap and magnetic moments under pressure", "method": {"name": "r²SCAN+rVV10, from cells of slightly less and more volume with the shape and atoms relaxed, at 0 K", "program": "dft", "known_error": "In our tests of r²SCAN on nine mostly stiff crystals without moments, the gap's dE/d ln V was on average 1.0 eV from the measured one and its dE/dP 7 meV per GPa, though a soft crystal's error per GPa can be many times that, and those tests say nothing of a magnet's slopes."}, "notes": ["Its molecules, chains or layers are only weakly bound to one another, so the modulus, and any slope per GPa, is rough.", "The remaining notes are on the crystal's structure and ground state.", "r²SCAN binds monovalent Cu in oxides too weakly against divalent Cu and the metal, by about 0.1 eV for each Cu atom in our test against measurement. So it makes Cu₂O unstable against CuO and Cu, though the real one is stable.", "Without a U, the gap in r²SCAN+rVV10 of a compound with moments on an open d shell can be several times too narrow.", "r²SCAN+rVV10 can choose the wrong magnetic order, or give one to a crystal that really has none."], "caution": "Some of these results are doubtful; see the notes after them.", "structure": {"cell": {"a": 5.196, "b": 8.997, "c": 11.847, "alpha": 108.26, "beta": 87.58, "gamma": 100.14}, "sites": [["N", "2i", 0.2009, 0.8224, 0.9931], ["H", "2i", 0.0428, 0.3384, 0.1384], ["H", "2i", -0.0237, 0.0804, 0.4497], ["H", "2i", 0.1583, 0.432, 0.8563], ["H", "2i", 0.1569, 0.5881, 0.5517], ["H", "2i", 0.2474, 0.191, 0.636], ["H", "2i", 0.3127, 0.2471, 0.8667], ["H", "2i", 0.4246, 0.7073, 0.7368], ["H", "2i", 0.4732, 0.964, 0.1225], ["Cu", "1a", 0, 0, 0], ["C", "2i", 0.1208, 0.6749, 0.9196], ["C", "2i", 0.1024, 0.0982, 0.2338], ["C", "2i", 0.1679, 0.1512, 0.4508], ["C", "2i", 0.2353, 0.547, 0.9182], ["C", "2i", 0.2608, 0.1774, 0.3454], ["C", "2i", 0.3457, 0.6616, 0.5517], ["C", "2i", 0.3167, 0.2147, 0.5547], ["C", "2i", 0.4048, 0.8444, 0.0658], ["C", "2i", 0.441, 0.6923, 0.4485], ["C", "2i", 0.4407, 0.5673, 0.9971], ["C", "2i", 0.4736, 0.2782, 0.9293], ["C", "2i", 0.4959, 0.7281, 0.6549], ["O", "2i", 0.1007, -0.0017, 0.7682], ["O", "2i", 0.1964, 0.1339, 0.1409], ["Cl", "2i", 0.2524, 0.6107, 0.3187]], "relaxed_in": "r²SCAN+rVV10", "starting_structure": "a measured one from the Crystallography Open Database"}, "values": {"gap_slope_with_pressure_meV_per_GPa": -81.1, "gap_slope_with_log_volume_eV": 0.99, "least_direct_gap_slope_with_log_volume_eV": 1.07, "log_moment_slope_with_log_volume": null, "hydrostatic_bulk_modulus_GPa": 12.3}, "ground_state": {"method": "r²SCAN+rVV10", "program": "dft", "energy_above_hull_meV_per_atom": 274, "band_gap_eV": 1.7, "magnetic_order": "ferromagnetic", "kind_of_order_is_decided_in_this_method": false}, "notes_on_the_results": {"notes": ["With 2% less and more volume (steps of 0.02 in ln V), and the shape and atoms relaxed, in the same magnetic order, the pressure changes by +0.27 and −0.22 GPa, which is a bulk modulus of 12.3 GPa. Each 1% of volume changes a by 0.34%, b by 0.18% and c by 0.28%, and the angles too.", "The r²SCAN+rVV10 gap changes by −19 meV when squeezed and by +21 meV when stretched, so dE/d ln V is 0.99 eV and dE/dP is −81.1 meV per GPa.", "The least direct gap changes by −21 meV when squeezed and by +22 meV when stretched, so its dE/d ln V is 1.07 eV and its dE/dP is −87.4 meV per GPa.", "The moments are too weak for a slope, at 0.025 μB per atom. From the squeezed cell to the stretched one, the integral of the spin density's size is 0.025, 0.025 and 0.025 μB per atom.", "A slope of under 1 eV in the volume is within the method's error, so even its sign is unsure.", "The remaining notes are on the crystal's structure and ground state.", "Its volume ends 6% smaller than in the measured structure from which it began. The calculation leaves out thermal and zero-point expansion.", "The magnetic order is undecided, since the lowest states are too close to rank with confidence."]}, "run_times": {"this_property": ["r²SCAN+rVV10 relaxation in a fixed cell, 11 runs (49 atoms, 84 k-points, spin-polarised): from 29 s (1 step) to 3.0 min (7 steps) on 16 vCPUs (AMD EPYC), summing to 21 min.", "r²SCAN+rVV10 single point with band energies, 3 runs (49 atoms, 84 k-points, spin-polarised): from 48 s (bands at 46 k-points) to 58 s (bands at 43 k-points) on 16 vCPUs (AMD EPYC), summing to 2.6 min.", "Together these used 6.4 vCPU-hours."]}}